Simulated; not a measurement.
{"formula": "CaMg14NiO16", "space_group": "Pmmm", "property": "orbital make-up of the electronic states", "method": {"name": "r²SCAN+U (U = 2.4 eV on Ni), with Löwdin's projections of the states", "program": "our DFT code", "known_error": "In our tests on eleven compounds of Cr to Ni, VASP's U, which acts on other orbitals than our DFT code's, gave the d states 1 to 9 points more of the valence edge, in one made the lowest empty state another band's, and moved the d states' centre up by up to 0.4 eV and the anion's p down by up to 0.6 in the five where those were compared, while another choice of orbitals often changes a share by 10 to 60% of itself."}, "notes": ["Our DFT code projects the states on free atoms' orbitals, made orthogonal by Löwdin's method, and our own script averages over energy, so counts and shares are approximate.", "A shell's centre is the mean energy of the middle 80% of its filled states, over all its element's atoms, and its marks are the means around their 10% and 90% points. Its count includes its share of the bonds, so a formally empty shell has one too.", "What a shell has below the lowest energy that is counted, as in the 2s bands of N, O and F, is left out, so its count can be short.", "Energies are from the valence-band top, and states are counted down to −12 eV. A shell may have gaps between its marks, so its centre is a mean and needn't be a level. Weight in a distant band can pull a mark far out, and the centre too.", "The U lowers the filled states of the shell that it acts on and raises the empty ones, so these figures depend on its size.", "The shares of the highest filled and the lowest empty state are means over any states that are degenerate with them. Those within 0.3 eV can differ, since a flatter band nearby can outweigh that state.", "The rest of the states lies in shells that aren't named, such as most elements' outer s, or in no orbital, as between the atoms. Most metals' empty p shells aren't projected on, so their neighbours' counts and shares take in part of that weight.", "The empty d shell of Ca is projected on for the shares, and not for the counts.", "The d shell of Ca is wide enough to take in part of the neighbours' states, so its weight in the filled states can be too high.", "The remaining notes are on the crystal's structure and ground state.", "In our tests on oxides of divalent Mn or Ni, the gap in r²SCAN with a U was mostly too narrow, by up to 1.8 eV.", "r²SCAN+U can choose the wrong magnetic order, or give one to a crystal that really has none."], "structure": {"cell": {"a": 4.269, "b": 8.483, "c": 8.49}, "sites": [["Ca", "1a", 0, 0, 0], ["Mg", "1c", 0, 0, 0.5], ["Mg", "1g", 0, 0.5, 0.5], ["Mg", "2o", 0.5, 0.2567, 0], ["Mg", "2p", 0.5, 0.251, 0.5], ["Mg", "2s", 0.5, 0, 0.2556], ["Mg", "2t", 0.5, 0.5, 0.2494], ["Mg", "4u", 0, 0.2538, 0.2529], ["Ni", "1e", 0, 0.5, 0], ["O", "1b", 0.5, 0, 0], ["O", "1d", 0.5, 0, 0.5], ["O", "1f", 0.5, 0.5, 0], ["O", "1h", 0.5, 0.5, 0.5], ["O", "2m", 0, 0.2627, 0], ["O", "2n", 0, 0.2528, 0.5], ["O", "2q", 0, 0, 0.2637], ["O", "2r", 0, 0.5, 0.2537], ["O", "4v", 0.5, 0.2504, 0.2496]], "relaxed_in": "r²SCAN+U (U = 2.4 eV on Ni)", "starting_structure": "a calculated one from the Materials Project"}, "values": {"filled_shells": {"Ni 3d": {"electrons_per_atom": 8.2, "centre_eV": -2.51, "lower_mark_eV": -5.0, "upper_mark_eV": -0.7}, "O 2p": {"electrons_per_atom": 5.5, "centre_eV": -2.49, "lower_mark_eV": -4.5, "upper_mark_eV": -1.2}}, "shares_within_0.3_eV_of_the_valence_band_top_percent": {"O 2p": 68, "Ni 3d": 27, "Ca 3d": 1, "the rest": 4}, "shares_within_0.3_eV_of_the_conduction_band_bottom_percent": {"Ni 3d": 84, "O 2p": 12, "the rest": 4}, "shares_of_the_highest_filled_state_percent": {"O 2p": 69, "Ni 3d": 26, "Ca 3d": 1, "the rest": 4}, "shares_of_the_lowest_empty_state_percent": {"Ni 3d": 85, "O 2p": 11, "the rest": 4}}, "ground_state": {"method": "r²SCAN+U", "program": "our DFT code", "energy_above_hull_meV_per_atom": 37, "magnetic_order": "antiferromagnetic"}, "run_times": {"this_property": ["Our DFT code, r²SCAN+U single point with density of states, 2 runs (64 atoms, 48 k-points, 448-point k-mesh for the density of states, spin-polarised): 3.6 to 3.8 min each on 16 vCPUs (AMD EPYC).", "Of these, the runs added for the analysis of the shells (methods run: r²SCAN+U) used 58 vCPU-minutes.", "Of these, the runs added for the analysis of the band edges (methods run: r²SCAN+U) used 61 vCPU-minutes.", "A calculation may also rest on runs that weren't added for it."]}}